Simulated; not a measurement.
{"property": "core-level binding energies and their shifts (XPS)", "surface": "AlN(10-10), with one NH₂ on each top Al and one H on each top N", "species": "What this step leaves on the surface.", "step": "First ligand exchange, on AlN(10-10), with one NH₂ on each top Al and one H on each top N: TiCl₄ binds at N–H and loses Cl as HCl", "equation": "N–H* + TiCl₄ → N–TiCl₃* + HCl", "notation": "A star marks what is bound to the surface.", "molecules": ["TiCl₄, titanium tetrachloride", "HCl, hydrogen chloride"], "structure_from": "r²SCAN+rVV10 in our DFT code relaxed it, after a search with a learned potential. In that functional the step's energy is -0.58 eV, where a negative one is downhill. That doesn't show that the step occurs, and the product may have lower forms.", "series": ["Core levels after a step on several surfaces: TiCl₄ binds at X–H and loses Cl as HCl, changing the surface", "Core levels after a step on AlN(10-10), with one NH₂ on each top Al and one H on each top N: MCl₄ binds at N–H and loses Cl as HCl, changing the central atom M", "Core levels after a step on AlN(10-10), with one NH₂ on each top Al and one H on each top N: TiL₄ binds at N–H and loses L as HL, changing the ligand L"], "slab": "The slab was cut from the bulk crystal, with 4 bilayers and the same ending on its back. That and the lowest 2 bilayers are held. The best arrangements from annealing with the learned potential PET-MAD-S were at most 0.01 eV lower in DFT. Here its cell has 48 Al, 60 N, 35 H, Ti and 3 Cl in all, on 0.93 nm², which makes 1.08 of the added species per nm².", "definition": "A binding energy is the energy that takes one electron out of that atom's core shell, with the other electrons relaxed and the nuclei held, as in the main line of an X-ray photoelectron spectrum (XPS). It counts from the clean face's vacuum level, with the substrate's own lines held where they are on the clean face, as spectra are aligned in practice. A measured spectrum counts from the sample's Fermi level, and so lies several eV lower, so it's the distances between the lines here, the substrate's included, that compare with one. A shift is this line less the other, so that a positive one is a higher binding energy. Its initial-state part is the change in the depth of the shell's Kohn–Sham level without a hole, and its final-state part is the rest, which is negative where the hole is better screened. Satellites, multiplets and vibrations are left out.", "method": "Plane-wave PAW DFT in VASP 6.6.1, in r²SCAN, HSE06 and PBEsol, all on that one structure, with a cutoff of 450 eV, real-space projectors, Gaussian smearing of 0.05 eV, the Γ point, and the Coulomb kernel cut off across the vacuum. The PAW files are Al_GW, N_GW, H, Ti_sv and Cl_GW. Each energy is the difference of two self-consistent total energies, with and without the hole (ΔSCF). The hole is spherical and has no spin, and the rest of the core is frozen. The runs have no spin. The electron leaves the slab. Our own classical correction turns the thin slab, with a hole in every cell, into a thick solid with one hole. It treats the hole as a charge in a layered dielectric (after Komsa and Pasquarello, Phys. Rev. Lett. 110, 095505, 2013), whose permittivity is the slab's own answer to a field in r²SCAN. With a hole the bands' fillings are held, with few or no empty bands, so VASP's warnings of too few bands and of their order are expected. The energy is minimised until a step gains under 3 meV, or for at most 16 steps (twice, if those still gain over 30), in PBEsol from the ground state's orbitals, and then in each other functional from the last one's. That aims at the state which grows out of the ground state, though where the hole pulls an empty level down, electrons can drift into it. Charges are Bader's, from critic2, and count the hole's own. They're only a rough guide to a shift, since a hole makes its atom's basin swell, and the border between two atoms of one element moves easily. So a species' gain of Bader electrons overstates what the hole draws from the slab, most of all where its atom is bonded to the surface. A bond here is a distance within about 0.4 Å of the sum of two covalent radii.", "scale": "The calculation gives only differences, so each functional is made to match one measured line of each element, which no shift depends on: Ti 2p3/2 at 453.8 eV from the Fermi level in titanium (as given by the X-Ray Data Booklet), with HSE06 made to match r²SCAN on TiCl4 gas instead; Cl 2p3/2 at 207.39 eV in HCl gas (as given by Beach, 1985); N 1s at 405.52 eV in NH3 gas (as given by Jana and Herbert, 2023); Al 2p3/2 at 72.7 eV from the Fermi level in aluminium (as given by Preobrajenski et al., 2021), with HSE06 made to match r²SCAN on AlCl3 gas instead. ", "known_errors": "Our lab check was on OH, water and small molecules on oxides, half of them on TiO₂. r²SCAN missed 14 measured shifts between two lines of one element in one sample by 0.30 eV on average, or 11% of their mean size (HSE06 by 0.31 eV and PBEsol by 0.29 eV), and by 1.1 at most, and had the right sign in 14 of the 14 of 0.2 eV or more. It missed 4 distances between lines of unlike elements by 0.34 eV on average, or 0.16% (HSE06 by 0.26 eV and PBEsol by 0.53 eV), and by 0.5 at most. That met our own marks. It had no case like this one, with such a species on this sort of substrate, so these values' errors may be larger. A transition metal's own line in a compound is less sure: r²SCAN missed 6 measured shifts of Ti, Cr, Fe and Co between gases by 0.45 eV on average, or 18% (HSE06 by 0.30 eV). The scale of Ti and Al is set in a metallic crystal, and carries over to other materials less well. On such scales r²SCAN's binding energies of gases were off from measurements by -0.1 to +0.1 eV for Sn, -1.2 to -0.3 eV for Ti, -1.1 to -0.3 eV for Cr, +0.3 to +0.4 eV for Fe and +0.2 to +0.9 eV for Co (at most 0.3%), and no other element was tested. A distance between such a line and another element's has that error too, and shifts between like compounds should be surer. On the molecules by which we chose the PAW files, r²SCAN's shifts differed on average from those of all-electron PySCF, whose whole core relaxes, by 0.09 eV for Ti (3%; 3 molecules; 0.10 eV in the final-state part alone), 0.09 eV for Cl (3%; 7 molecules; 0.03 eV in the final-state part alone), 0.04 eV for N (1%; 8 molecules; 0.02 eV in the final-state part alone) and 0.15 eV for Al (6%; 6 molecules; 0.09 eV in the final-state part alone). In tests on a few insulators and semiconductors, a line moved by 0.03 eV on average and 0.16 at most with the holes twice as far apart, at the same coverage (21 holes, in PBEsol); by 0.03 eV on average and 0.10 at most with a thicker slab (9 holes, in PBEsol); by 0.01 eV on average and 0.08 at most with a finer k-mesh (15 holes, in PBEsol); by 0.03 eV on average and 0.13 at most with a cutoff of 600 eV and exact projectors (9 holes, in r²SCAN). Between our thin slabs of one compound, the distance of the substrate's own lines from each other varies by up to about 0.4 eV (0.7 in SrTiO₃). No shift of a surface species from a free molecule was checked against measurements, and such a one also has the error of the face's vacuum level. The lines are for this coverage, and include the field of the species in the other cells. In three PBEsol tests outside metals, a quarter of the coverage moved a line by 0.14 to 0.37 eV, or 14 to 27% of the species' change to the vacuum level. A line also depends on its structure: bonds 0.02 Å shorter moved one molecule's Hf 4f by 0.22 eV.", "doubts_on_the_structure": ["Each line's atom is described by its bonds in the structure that was used."], "substrate": {"about": "Its own lines are of a hole on one atom near the clean slab's middle, which is only 6 Å under its outermost atoms, moved by their initial-state shifts to the mean of that element's atoms there.", "binding_energy_eV": {"Al 2p3/2": {"r²SCAN": 77.44, "HSE06": 77.36, "PBEsol": 77.21}, "N 1s": {"r²SCAN": 400.87, "HSE06": 400.94, "PBEsol": 400.94}}, "electronic_permittivity_in_the_slab's_middle_in_r²SCAN": 4.1, "change_of_the_vacuum_level_from_the_clean_face's_in_r²SCAN_eV": 2.31}, "lines": [{"line": "Ti 2p3/2", "atom": "Ti1", "which_is": "Ti in Cl3Ti, bonded to 3 Cl, and to 2 N of the surface", "atoms_like_it_with_itself": 1, "bond_lengths_ang": {"Cl": [2.26, 2.43, 2.45], "surface N": [1.7, 2.25]}, "height_over_the_clean_face's_outermost_heavy_atom_ang": 1.2, "binding_energy_eV": {"r²SCAN": 459.77, "HSE06": 459.61, "PBEsol": 459.47}, "shifts": [{"from": "free TiCl4's Ti bonded to 4 Cl", "eV": {"r²SCAN": -5.19, "HSE06": -5.34, "PBEsol": -5.08}, "initial-state_part_in_r²SCAN_eV": -4.07, "final-state_part_in_r²SCAN_eV": -1.12}], "in_r²SCAN": {"bader_charge_without_and_with_the_hole_e": [1.96, 1.74], "species'_gain_of_bader_electrons_with_the_hole": 0.66, "correction_for_the_hole's_images_already_included_eV": 4.1}}, {"line": "Cl 2p3/2", "atom": "Cl2", "which_is": "Cl in Cl3Ti, bonded to Ti", "atoms_like_it_with_itself": 1, "bond_lengths_ang": {"Ti": [2.26]}, "height_over_the_clean_face's_outermost_heavy_atom_ang": 3.1, "binding_energy_eV": {"r²SCAN": 201.37, "HSE06": 201.34, "PBEsol": 201.44}, "shifts": [{"from": "free TiCl4's Cl bonded to Ti", "eV": {"r²SCAN": -4.66, "HSE06": -4.73, "PBEsol": -4.59}, "initial-state_part_in_r²SCAN_eV": -3.73, "final-state_part_in_r²SCAN_eV": -0.93}], "in_r²SCAN": {"bader_charge_without_and_with_the_hole_e": [-0.63, 0.08], "species'_gain_of_bader_electrons_with_the_hole": 0.28, "correction_for_the_hole's_images_already_included_eV": 4.39}}, {"line": "Cl 2p3/2", "atom": "Cl3", "which_is": "Cl in Cl3Ti, bonded to Ti", "atoms_like_it_with_itself": 2, "bond_lengths_ang": {"Ti": [2.43]}, "hydrogen_bonds": ["accepted from N, 2.47 Å from the H", "accepted from N, 2.23 Å from the H"], "height_over_the_clean_face's_outermost_heavy_atom_ang": 1.5, "binding_energy_eV": {"r²SCAN": 202.09, "HSE06": 202.06, "PBEsol": 202.14}, "shifts": [{"from": "free TiCl4's Cl bonded to Ti", "eV": {"r²SCAN": -3.94, "HSE06": -4.0, "PBEsol": -3.89}, "initial-state_part_in_r²SCAN_eV": -3.0, "final-state_part_in_r²SCAN_eV": -0.94}], "in_r²SCAN": {"bader_charge_without_and_with_the_hole_e": [-0.72, 0.02], "species'_gain_of_bader_electrons_with_the_hole": 0.2, "range_of_the_like_atoms'_initial-state_shifts_from_this_one_eV": [0.0, 0.1], "correction_for_the_hole's_images_already_included_eV": 4.14}}, {"line": "N 1s", "atom": "N4", "which_is": "surface N bonded to 2 H and Al, and to Ti of the species", "atoms_like_it_with_itself": 1, "bond_lengths_ang": {"H": [1.02, 1.02], "Al": [1.88], "species Ti": [2.25]}, "height_over_the_clean_face's_outermost_heavy_atom_ang": 0.1, "binding_energy_eV": {"r²SCAN": 402.36, "HSE06": 402.41, "PBEsol": 402.31}, "shifts": [{"from": "the substrate's own line", "eV": {"r²SCAN": 1.49, "HSE06": 1.47, "PBEsol": 1.37}, "initial-state_part_in_r²SCAN_eV": 0.63, "final-state_part_in_r²SCAN_eV": 0.86}], "in_r²SCAN": {"bader_charge_without_and_with_the_hole_e": [-1.58, -1.39], "correction_for_the_hole's_images_already_included_eV": 3.97}}, {"line": "N 1s", "atom": "N5", "which_is": "surface N bonded to 3 H and Al", "atoms_like_it_with_itself": 1, "bond_lengths_ang": {"H": [1.03, 1.03, 1.04], "Al": [1.94]}, "hydrogen_bonds": ["donated to Cl, 2.31 Å from the H", "donated to N, 1.95 Å from the H", "donated to Cl, 2.23 Å from the H"], "height_over_the_clean_face's_outermost_heavy_atom_ang": 0.1, "binding_energy_eV": {"r²SCAN": 404.09, "HSE06": 404.14, "PBEsol": 403.92}, "shifts": [{"from": "the substrate's own line", "eV": {"r²SCAN": 3.22, "HSE06": 3.2, "PBEsol": 2.97}, "initial-state_part_in_r²SCAN_eV": 1.94, "final-state_part_in_r²SCAN_eV": 1.28}], "in_r²SCAN": {"bader_charge_without_and_with_the_hole_e": [-1.52, -1.45], "correction_for_the_hole's_images_already_included_eV": 3.96}}, {"line": "N 1s", "atom": "N6", "which_is": "surface N bonded to Al, and to Ti of the species", "atoms_like_it_with_itself": 1, "bond_lengths_ang": {"Al": [1.79], "species Ti": [1.7]}, "hydrogen_bonds": ["accepted from N, 2.13 Å from the H"], "height_over_the_clean_face's_outermost_heavy_atom_ang": -0.1, "binding_energy_eV": {"r²SCAN": 399.24, "HSE06": 399.31, "PBEsol": 399.47}, "shifts": [{"from": "the substrate's own line", "eV": {"r²SCAN": -1.63, "HSE06": -1.62, "PBEsol": -1.48}, "initial-state_part_in_r²SCAN_eV": -1.36, "final-state_part_in_r²SCAN_eV": -0.27}], "in_r²SCAN": {"bader_charge_without_and_with_the_hole_e": [-1.57, -1.27], "correction_for_the_hole's_images_already_included_eV": 4.06}}], "agreement_of_the_functionals": {"shifts_whose_sign_they_agree_on": 6, "shifts_whose_sign_they_disagree_on": 0, "their_mean_span": "0.17 eV, or 5% of the shifts' mean size"}, "clean_face's_top_atoms'_binding_energies_in_r²SCAN_eV": ["N bonded to 2 H and Al, 0.0 Å deep: 401.86", "N bonded to H and 3 Al, 1.8 Å deep: 401.85", "N bonded to 4 Al, 2.7 Å deep: 400.91"], "structure": {"about": "In Å, with z along the outward normal. The atoms with lines are numbered, and the rest of the species and the slab's nearest atoms follow.", "cell_ang": [[10.556, 0.0, 0.0], [-4.685, 8.773, 0.0], [0.0, 0.0, 27.0]], "atoms": ["Ti1 0.00 0.00 0.00", "Cl2 1.05 0.52 1.93", "Cl3 0.28 -2.40 0.26", "N4 -1.81 -0.75 -1.11", "N5 0.49 -5.31 -1.11", "N6 1.06 0.39 -1.27", "Cl -1.47 1.95 0.07", "H -1.88 -1.73 -0.83", "H -2.57 -0.28 -0.62", "H 1.38 -5.68 -0.77", "H 0.33 -4.48 -0.53", "H -0.26 -6.00 -0.90", "Al 0.82 1.00 -2.93", "Al -1.92 -0.42 -2.95", "Al 0.42 -4.81 -2.98", "H 2.04 -1.31 -2.11", "H -2.62 -7.51 -0.82", "H -1.19 4.25 -0.64", "H -0.52 -2.85 -2.03", "H -2.86 1.52 -2.04", "H -3.96 -2.07 -0.46", "H -0.23 2.91 -2.04", "H -1.94 5.69 -0.48", "N -2.06 -6.72 -1.14", "H -2.31 -5.99 -0.47", "N -2.82 1.25 -3.03", "N 2.26 -1.68 -3.05", "N -0.31 -0.21 -3.88", "N -0.47 -3.14 -3.01", "N -0.69 -6.05 -3.84", "N 2.46 1.26 -3.87"]}, "run_times": ["the ground state of a slab in VASP, in PBEsol and then r²SCAN and then HSE06, with its answer to a field (147 atoms): 809 s on 16 vCPUs (Intel Xeon).", "a core hole of a slab in VASP, in PBEsol and then r²SCAN and then HSE06, 6 runs (147 atoms): 455 to 764 s each on 16 vCPUs (AMD EPYC, Intel Xeon)."]}